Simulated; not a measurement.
{"formula": "Tl2PbGeCl6", "space_group": "C2/m", "property": "Bader charges", "method": {"name": "r²SCAN+rVV10, with Bader's analysis of the density", "program": "our DFT code", "known_error": "In our tests on over 100 crystals, our DFT code's and VASP's mean charges of an element differed by 0.01 e in the median, and by about 0.3 e at most, in perchlorates, where our DFT code's match a calculation with all the electrons."}, "notes": ["A Bader charge is not an oxidation state: in a salt it's usually smaller, and in an alloy it also counts how the atoms share the space.", "Our own script averages the atoms' charges, and gives any maximum of the density on a bond between two like atoms of a non-metal or metalloid to those atoms.", "The values leave out spin–orbit coupling.", "The remaining notes are on the crystal's structure and ground state.", "Without spin–orbit coupling, the gap in r²SCAN+rVV10 of a halide of Tl or Pb is typically about 10% too narrow.", "With spin–orbit coupling a gap in r²SCAN+rVV10 is usually too narrow, so it needn't be nearer the real one than the gap without."], "values": {"mean_charges_e": {"Tl": 0.78, "Pb": 1.32, "Ge": 1.21, "Cl": -0.68}, "mean_basin_volumes_Å3": {"Tl": 34.0, "Pb": 23.4, "Ge": 15.7, "Cl": 31.6}}, "structure": {"cell": {"a": 12.688, "b": 7.413, "c": 7.671, "beta": 124.59}, "sites": [["Tl", "4i", 0.2421, 0, 0.7215], ["Pb", "2a", 0, 0, 0], ["Ge", "2d", 0, 0.5, 0.5], ["Cl", "4i", 0.264, 0, 0.1597], ["Cl", "8j", 0.0604, 0.2551, 0.322]], "relaxed_in": "r²SCAN+rVV10", "starting_structure": "a calculated one from the Alexandria database"}, "ground_state": {"method": "r²SCAN+rVV10", "program": "our DFT code", "energy_above_hull_meV_per_atom": 65, "magnetic_order": "none"}, "run_times": {"this_property": ["Our DFT code, r²SCAN+rVV10 single point with Bader charges (10 atoms, 5×5×5 k-mesh): 31 s on 4 vCPUs (Intel Xeon)."]}}